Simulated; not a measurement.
{"reaction": "Ti(NH2)2(NMe2)2 → Ti(NH2)2(NMe2) + NMe2", "what": "Loss of NMe2 from diamidobis(dimethylamido)titanium as a radical, in the gas", "ligands": {"NH2": "amido", "NMe2": "dimethylamido"}, "about": "Each species is calculated as one uncharged molecule in vacuum, in its lowest form found, whatever its form in a real solid, liquid or vapour. Molecules are chosen to fill series, and some have never been made.", "series": ["Loss of NMe2 from M(NH2)2(NMe2)2 as a radical, in the gas", "Loss of NMe2 from Ti(NMe2)2Z2 as a radical, in the gas", "Loss of NMe2 from Ti(NMe2)ₙ(NH2)₄₋ₙ as a radical, in the gas"], "method": {"program": "The DFT code, in Gaussian basis sets, with all electrons and scalar relativity (X2C).", "structures": "Shapes, conformers and spins were searched with the learned potential OrbMol-v2. The lowest few of each spin were then relaxed in PBE0-D3(BJ), which also gave the harmonic vibrations. That used x2c-TZVPPall on C and H, and the energies' basis on other atoms.", "energies": "Single points on those structures, each with a search for lower electronic states, in x2c-TZVPPall (quadruple zeta from K on) with added diffuse functions, and with no counterpoise correction. Open shells are unrestricted, and so is a singlet where that lowers it. Each species has the spin that is lowest in ωB97M-V, which is the main method. ωB97M(2) is a double hybrid. Its second-order term can fail badly for a partly filled d shell, above all in the first row.", "CCSD(T)": "On restricted Hartree–Fock orbitals, in x2c-TZVPPall, plus MP2's change on going to x2c-QZVPPall with added diffuse functions. Hf to Hg instead have cc-pwCVTZ-PP and cc-pwCVQZ-PP, with core potentials. The valence is correlated, with any shells just under it, and the rest is frozen. It isn't extrapolated to a complete basis.", "thermal_terms": "An ideal gas at 1 bar, of rigid rotors with PBE0-D3(BJ)'s unscaled harmonic vibrations. The entropy of modes under about 100 cm⁻¹ is damped by Grimme's formula. Only one conformer counts, so entropies and free energies of floppy molecules are rough. All the methods share these terms, and the spin–orbit shift.", "charges_and_bond_orders": "Intrinsic charges and spin populations come from the DFT code's own form of intrinsic atomic orbitals, and bond orders are Wiberg–Mayer indices in similar orbitals.", "spin_orbit_coupling": "Only degenerate radicals' first-order lowering is counted, from their PBE0 orbitals, or for a free atom from the DFT code's built-in PBE atom."}, "check_against_measurements": "This reaction counts as unchecked, as the check had too few cases like it. On 30 measured transition metals' bond enthalpies (nearly all to F, Cl or methyl, and none of them to Zr or Hf), ωB97M-V is off by a mean of 18 kJ/mol (4.8%), and passes the marks that were set beforehand.", "check_of_the_search": "Of 139 random reactions that were searched again, with 2.5 times the effort and other random starts, 0 of 263 species and 2 of 32 saddles came out over 4 kJ/mol lower. The largest fall in a barrier was 41 kJ/mol (13%). The reaction enthalpies moved by a mean of 0.1 kJ/mol (0.04%). That leaves out 1 whose repeat hadn't ended.", "doubts": ["Some of these results are doubtful; see the notes after them."], "products_less_reactants": {"enthalpy_at_298_K_kJ_per_mol": {"ωB97M-V": 302.5, "PBE0-D3(BJ)": 303.0, "r²SCAN-D4": 313.3, "ωB97M(2)": 327.6, "CCSD(T)": 336.4}, "agreement": "The 5 values agree on its sign. They span 34 kJ/mol, or 11% of ωB97M-V's.", "its_parts_kJ_per_mol": {"ωB97M-V electronic energy": 314.5, "spin–orbit shift": 0.0, "PBE0-D3(BJ) zero-point energy": -15.3, "heating to 298 K": 3.3}, "PBE0-D3(BJ)_entropy_at_298_K_J_per_mol_K": 193, "ωB97M-V_Gibbs_energy_at_1_bar_kJ_per_mol": {"298 K": 245, "500 K": 206, "700 K": 167}, "D3(BJ)_dispersion's_part_of_PBE0's_value_kJ_per_mol": 18.7}, "the_broken_bond_in_PBE0-D3(BJ)": {"ligand": "NMe2", "distances_Å": {"Ti–N": 1.891}, "bond_order": 0.97, "relaxed_force_constant_N_per_m": 301, "ligand's_intrinsic_charge_e": -0.31, "ligand's_Bader_charge_e": -0.51, "electronic_energy_to_part_the_unrelaxed_fragments_kJ_per_mol": 354, "their_relaxation_afterwards_kJ_per_mol": {"the rest": -38, "the ligand": -1}}, "ceilings_on_the_rate": {"method": "A rough ceiling, as no path was searched: the equilibrium constant, times the rate at which the two products would rejoin if every collision of hard spheres 5 Å across did so, and at most kT/h. A barrier to rejoining, a change of spin or the need to line up makes the real rate lower, perhaps by powers of ten. It's the forward rate alone, in the high-pressure limit, so a small molecule at a reactor's pressure can be far slower, and a surface far faster. The rates aren't checked against measurements, and an error of 10 kJ/mol changes one 8-fold at 300 °C. The methods share their entropies, whose error can be tenfold too, and isn't in the spread.", "200 °C": {"log10_of_the_rate_per_s": {"ωB97M-V": -13.4, "PBE0-D3(BJ)": -13.5, "r²SCAN-D4": -14.6, "ωB97M(2)": -16.2, "CCSD(T)": -17.2}, "spread_across_methods_in_powers_of_ten": 3.7, "in_ωB97M-V": {"set_by": "the products' parting", "ΔH_kJ_per_mol": 301, "log10_of_the_prefactor_of_exp(−ΔH/RT)_per_s": 19.8}}, "300 °C": {"log10_of_the_rate_per_s": {"ωB97M-V": -7.7, "PBE0-D3(BJ)": -7.7, "r²SCAN-D4": -8.6, "ωB97M(2)": -10.0, "CCSD(T)": -10.8}, "spread_across_methods_in_powers_of_ten": 3.1, "in_ωB97M-V": {"set_by": "the products' parting", "ΔH_kJ_per_mol": 300, "log10_of_the_prefactor_of_exp(−ΔH/RT)_per_s": 19.7}}, "400 °C": {"log10_of_the_rate_per_s": {"ωB97M-V": -3.6, "PBE0-D3(BJ)": -3.7, "r²SCAN-D4": -4.5, "ωB97M(2)": -5.6, "CCSD(T)": -6.2}, "spread_across_methods_in_powers_of_ten": 2.6, "in_ωB97M-V": {"set_by": "the products' parting", "ΔH_kJ_per_mol": 299, "log10_of_the_prefactor_of_exp(−ΔH/RT)_per_s": 19.6}}}, "species": [{"species": "Ti(NH2)2(NMe2)2", "name": "diamidobis(dimethylamido)titanium", "formula": "C4H16N4Ti", "spin": "singlet", "starts_relaxed": {"by the learned potential": 32, "by DFT, until clearly higher": 3}, "in_PBE0-D3(BJ)": {"bonds_to_the_centre": [{"ligand": "NH2", "count": 2, "distances_Å": {"Ti–N": 1.905}, "bond_order": 1.02, "relaxed_force_constant_N_per_m": 305, "ligand's_intrinsic_charge_e": -0.37}, {"ligand": "NMe2", "count": 2, "distances_Å": {"Ti–N": 1.882}, "bond_order": 1.02, "relaxed_force_constant_N_per_m": 321, "ligand's_intrinsic_charge_e": -0.28}], "angles_degrees": {"N–Ti–N": [107, 108, 109, 110, 113]}, "centre's_charge_e": {"intrinsic": 1.36, "Bader": 2.15}, "dipole_moment_D": 0.41, "highest_filled_level_eV": -6.05, "orbital_gap_eV": 5.61, "zero_point_energy_kJ_per_mol": 558.6, "entropy_at_298_K_J_per_mol_K": 506, "strongest_harmonic_infrared_bands_[cm⁻¹,km/mol]": [[676, 174], [693, 185], [991, 221], [2970, 335], [3008, 177]], "atoms_Å": "Ti 0.000 0.000 0.000; N -0.289 0.839 -1.685; H -0.217 0.378 -2.580; H -0.714 1.747 -1.807; N -1.206 0.707 1.305; H -0.942 1.369 2.021; H -2.173 0.449 1.441; C 2.835 1.084 -0.057; N 1.760 0.357 0.562; C 2.104 -0.184 1.854; H 3.714 0.443 -0.212; H 3.158 1.930 0.566; H 2.517 1.471 -1.024; H 1.256 -0.723 2.289; H 2.389 0.607 2.562; H 2.945 -0.888 1.788; C 0.716 -2.950 -0.127; N -0.210 -1.861 -0.260; C -1.549 -2.288 -0.575; H 0.787 -3.532 -1.057; H 0.414 -3.648 0.668; H 1.713 -2.577 0.110; H -2.214 -1.426 -0.698; H -1.582 -2.855 -1.516; H -1.975 -2.924 0.214"}}, {"species": "Ti(NH2)2(NMe2)", "name": "diamido(dimethylamido)titanium", "formula": "C2H10N3Ti", "spin": "doublet", "⟨S²⟩_in_ωB97M-V": 0.753, "starts_relaxed": {"by the learned potential": 32, "by DFT, until clearly higher": 1}, "in_PBE0-D3(BJ)": {"bonds_to_the_centre": [{"ligand": "NH2", "count": 2, "distances_Å": {"Ti–N": 1.912}, "bond_order": 1.01, "relaxed_force_constant_N_per_m": 302, "ligand's_intrinsic_charge_e": -0.41}, {"ligand": "NMe2", "count": 1, "distances_Å": {"Ti–N": 1.896}, "bond_order": 0.99, "relaxed_force_constant_N_per_m": 314, "ligand's_intrinsic_charge_e": -0.35}], "angles_degrees": {"N–Ti–N": [119, 120]}, "centre's_charge_e": {"intrinsic": 1.17, "Bader": 1.78}, "centre's_intrinsic_spin_population": 1.1, "dipole_moment_D": 0.28, "highest_filled_level_eV": -4.74, "orbital_gap_eV": 4.05, "zero_point_energy_kJ_per_mol": 340.5, "entropy_at_298_K_J_per_mol_K": 420, "strongest_harmonic_infrared_bands_[cm⁻¹,km/mol]": [[426, 234], [666, 201], [702, 208], [995, 140], [2975, 212]], "atoms_Å": "Ti 0.000 0.000 0.000; N -0.139 -1.391 1.305; H 0.604 -2.032 1.548; H -0.945 -1.621 1.869; N 1.651 0.246 -0.933; H 1.854 0.939 -1.640; H 2.483 -0.311 -0.794; C -2.757 0.998 0.294; N -1.483 1.124 -0.365; C -1.452 2.193 -1.329; H -3.565 0.791 -0.421; H -3.024 1.913 0.841; H -2.742 0.177 1.017; H -1.655 3.167 -0.862; H -0.471 2.257 -1.808; H -2.197 2.044 -2.124"}}, {"species": "NMe2", "name": "dimethylaminyl radical", "formula": "C2H6N", "smiles": "C[N]C", "spin": "doublet", "⟨S²⟩_in_ωB97M-V": 0.754}], "notes_on_the_results": {"doubts": ["ωB97M-V's reaction energy is 34 kJ/mol below CCSD(T)'s 348 (both electronic), so the main value is unsure."]}, "run_times": ["search over shapes, conformers and spins, with the learned potential OrbMol-v2, 3 runs (9 to 25 atoms): 11 to 235 s each on 4 vCPUs (AMD EPYC).", "PBE0-D3(BJ) relaxations and vibrations, in the DFT code, 2 runs (16 to 25 atoms): 283 to 633 s each on 8 vCPUs (AMD EPYC).", "single points in four functionals, with PBE0's charges and bond orders, in the DFT code, 2 runs (16 to 25 atoms): 184 to 219 s each on 8 vCPUs (AMD EPYC).", "PBE0-D3(BJ) relaxations and vibrations, in the DFT code (9 atoms): 16 s on 4 vCPUs (AMD EPYC).", "single points in four functionals, with PBE0's charges and bond orders, in the DFT code (9 atoms): 31 s on 4 vCPUs (AMD EPYC).", "CCSD(T) in a triple-zeta basis, and MP2 in a quadruple-zeta one, in the DFT code (25 atoms): 32 s on one H200.", "CCSD(T) in a triple-zeta basis, and MP2 in a quadruple-zeta one, in the DFT code (16 atoms): 1,521 s on 16 vCPUs (AMD EPYC).", "CCSD(T) in a triple-zeta basis, and MP2 in a quadruple-zeta one, in the DFT code (9 atoms): 28 s on 8 vCPUs (AMD EPYC).", "PBE0-D3(BJ) single points of the two unrelaxed fragments, in the DFT code (16 atoms): 21 s on 8 vCPUs (AMD EPYC)."]}